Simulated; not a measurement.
{"formula": "Ca2ThSi8O20", "space_group": "I422", "property": "point defect", "of": {"defect": "La on Ca's site"}, "method": {"name": "HSE06 supercell at one k-point, with the atoms held where r²SCAN left them after a search in PBEsol, and corrected for its size", "program": "VASP 6.6.1, with our DFT code for the band gap and the permittivities, and pydefect 0.10.1 for the correction"}, "notes": ["Charges from +1 to −1 were calculated, in a supercell of 124 atoms whose images lie 10.6 Å apart. There, at one mean-value k-point, away from Γ, VASP relaxed eleven defect structures with PBEsol, and then, with r²SCAN, the best at each charge that the defect held. A relaxation stops, often at its first step in the second functional, once it is predicted to gain under 4 meV more in the first or 8 meV in the second, and that gain is counted. One that runs out of steps may have up to 50 meV left. The size correction (after Kumagai and Oba) uses a static permittivity of 6.1 to 7.1 by axis.", "Only the nearest neighbours are listed, so longer bonds may be left out.", "The remaining notes are on the crystal's structure and ground state.", "The gap in r²SCAN is typically 20 to 30% too narrow, by our tests."], "caution": "Some of these results are doubtful; see the notes after them.", "values": {"host_band_gap_eV": 6.79, "stable_charges": null, "transition_levels": [{"charges": "+1/0", "above_valence_band_eV": null, "below_conduction_band_eV": null}]}, "structure": {"cell": {"a": 7.478, "c": 15.041}, "sites": [["Ca", "4c", 0, 0.5, 0], ["Th", "2a", 0, 0, 0], ["Si", "16k", 0.1674, 0.2479, 0.6474], ["O", "8j", 0.2037, 0.7037, 0.25], ["O", "16k", 0.0485, 0.2463, 0.3733], ["O", "16k", 0.106, 0.2569, 0.9193]], "relaxed_in": "r²SCAN", "starting_structure": "a measured one from the Crystallography Open Database"}, "ground_state": {"method": "r²SCAN", "program": "our DFT code", "energy_above_hull_meV_per_atom": 0, "magnetic_order": "none"}, "notes_on_the_results": {"notes": ["VASP then ran HSE06 on two of the defect's structures and on the perfect cell, with the atoms held. Those are the states that were stable in r²SCAN or might become so, with any other spin that lay lowest in PBEsol but that neither of the two could hold, and the hybrid hasn't tested any other charge. The valence-band top is the perfect cell's highest level, moved by r²SCAN's step from its k-point to the true top, and the gap of 6.8 eV is HSE06's by our DFT code. These values leave out spin–orbit coupling, which hardly changes the ground state's gap.", "The study in r²SCAN has these doubts. At a charge of 0 the electron settles on La, whose empty 4f levels r²SCAN puts too low, so that charge's energy and levels aren't settled. The hybrid ran only on its structures, so a level beside a charge of 0 isn't settled here either.", "As the Fermi level rises through the gap, the defect's charge seems to go from +1 to 0. (+1/0) isn't settled: at a charge of 0, the study in r²SCAN, with self-interaction taken out, traps its electron, and the hybrid binds it less than that study does, and by under 0.6 eV if at all, on a structure from that study. It isn't known whether the defect can turn negative.", "Counting from the valence-band top, the study from r²SCAN's energies, in the same gap, has (+1/0) at 5.16 eV. That study's energy at a charge of 0 isn't plain r²SCAN's, whose self-interaction tends to spread a carrier. The trapped electron's energy is taken from its orbital, as calculated in the same structure without that carrier. Not all of that study's levels are settled.", "At a charge of +1, it has 8 O at 2.38 to 2.71 Å, where Ca had 8 O at 2.33 to 2.71 Å.", "With self-interaction taken out, the study in r²SCAN traps an electron 1.63 eV from the conduction-band bottom, at a charge of 0. Methods can differ by half an eV or more on such a carrier, even on one structure.", "Where La has a partly filled d or f shell, its levels are less sure, since its structures and spins come from semilocal functionals, and a hybrid too can misplace such a shell. At a charge of −1 the extra electrons spread widely from each of the search's usual starting structures that settled in PBEsol, whose conduction band lies too low. So four distorted starting structures were relaxed again at a k-point where that band lies 0.77 eV higher. The lowest structure that kept those electrons localised was relaxed in r²SCAN at the usual k-point, and kept them there too.", "These further numbers aren't settled. A state at a charge of 0 isn't counted, since a carrier is bound less than in r²SCAN with its self-interaction taken out. If it is counted, then by HSE06's own states, at +1 and 0, (+1/0) lies 0.07 eV inside the conduction band.", "No starting structure put a second electron into the first one's distortion, so a state with two may lie lower than any here, which would deepen its level or add one.", "HSE06 often makes so wide a gap too narrow, by a few tenths of an eV or, in the widest, by over 2 eV, so levels may lie further from one edge or both than is given, and one just inside the true gap may be missed."], "on_the_method": {"known_error": "Twenty donors' levels were 0.13 eV from measured ones on average, but the eight deeper than 0.1 eV were 0.3 off and the worst 1.2."}}, "run_times": {"this_property": ["Our DFT code, r²SCAN single point (31 atoms, 3×3×3 k-mesh): 19 s on 4 vCPUs (AMD EPYC).", "Our DFT code, HSE06 single point (31 atoms, 16 k-points): 49 s on 16 vCPUs (AMD EPYC).", "Our DFT code, r²SCAN single point with band energies (31 atoms, 75 k-points, bands at 4 k-points): 32 s on 4 vCPUs (AMD EPYC).", "Our DFT code, r²SCAN DFPT Γ-point phonons, permittivity and Born charges with their ground state (31 atoms, 3×3×3 k-mesh, further k-points of its own for the field's response): 73 s on 16 vCPUs (AMD EPYC).", "pydefect, finite-size charge corrections, 16 runs: 3 to 4 s each on 4 vCPUs (AMD EPYC), summing to 55 s.", "Its runs, timed or not, include those on the perfect crystal, and the semilocal search for the defect's structures."]}}